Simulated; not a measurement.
{"formula": "Rb2Zn3(SeO3)4", "space_group": "P2_1/c", "property": "relaxed structure and ground state", "method": {"name": "B3LYP", "program": "dft", "in_general": "The crystal is relaxed with density functional theory in a plane-wave PAW code, using B3LYP, a hybrid functional that was fitted to molecules, with a fifth of exact exchange, with spin. DFT starts from a learned potential's guess (PET-MAD or PET-OMat) where that lies near the starting structure, and from the starting structure too where the guess goes far. A few collinear magnetic orders are tried wherever a moment survives, and the relaxation keeps the starting symmetry unless such an order lowers it. All this is at 0 K, for perfectly ordered crystals, without zero-point energy, spin–orbit coupling, a Hubbard U or long-range dispersion forces. Here r²SCAN relaxes each crystal first and searches its magnetic orders. B3LYP then relaxes it again on a coarser k-mesh, and its energy is corrected to the usual mesh by the change that r²SCAN shows between the two. In HSE06, where we tested it, that leaves an error of about 2 meV per atom in an insulator, and up to 20 in a metal. Where both functionals give a crystal no moments and a gap of over 0.15 eV, and r²SCAN shows that the coarser mesh displaces its structure, that is corrected in the same way."}, "structure": {"cell": {"a": 14.375, "b": 7.332, "c": 15.281, "beta": 94.98}, "sites": [["Rb", "4e", 0.0041, 0.1158, 0.336], ["Rb", "4e", 0.4948, 0.6638, 0.1701], ["Zn", "4e", 0.1033, 0.1617, 0.0735], ["Zn", "4e", 0.2573, 0.101, 0.7743], ["Zn", "4e", 0.3886, 0.1202, 0.081], ["Se", "4e", 0.1174, 0.6001, 0.4047], ["Se", "4e", 0.2467, 0.5398, 0.7238], ["Se", "4e", 0.2556, 0.0122, 0.5625], ["Se", "4e", 0.3826, 0.6612, 0.4084], ["O", "4e", 0.0164, 0.7144, 0.3744], ["O", "4e", 0.0775, 0.0958, 0.9478], ["O", "4e", 0.1453, 0.0831, 0.5772], ["O", "4e", 0.1446, 0.5332, 0.3034], ["O", "4e", 0.1771, 0.54, 0.6278], ["O", "4e", 0.2097, 0.1486, 0.276], ["O", "4e", 0.3066, 0.1995, 0.5223], ["O", "4e", 0.3058, 0.503, 0.1678], ["O", "4e", 0.3546, 0.0237, 0.1961], ["O", "4e", 0.3688, 0.0462, 0.858], ["O", "4e", 0.405, 0.6093, 0.5164], ["O", "4e", 0.4885, 0.7332, 0.3793]], "relaxed_in": "B3LYP", "starting_structure": "a measured one from the Crystallography Open Database", "before_relaxation": {"space_group": "P2_1/c", "cell": {"a": 14.063, "b": 7.103, "c": 14.608, "beta": 94.31}, "sites": [["Rb", "4e", 0.0001, 0.1315, 0.339], ["Rb", "4e", 0.4964, 0.6597, 0.1673], ["Zn", "4e", 0.1052, 0.1591, 0.0758], ["Zn", "4e", 0.2582, 0.101, 0.7702], ["Zn", "4e", 0.3867, 0.1257, 0.0782], ["Se", "4e", 0.1187, 0.6181, 0.4045], ["Se", "4e", 0.2446, 0.5437, 0.7274], ["Se", "4e", 0.2556, 0.0068, 0.552], ["Se", "4e", 0.383, 0.6713, 0.4061], ["O", "4e", 0.016, 0.7262, 0.3717], ["O", "4e", 0.0794, 0.0836, 0.9475], ["O", "4e", 0.145, 0.0764, 0.5702], ["O", "4e", 0.1504, 0.5539, 0.3008], ["O", "4e", 0.1774, 0.5582, 0.6274], ["O", "4e", 0.2006, 0.15, 0.2735], ["O", "4e", 0.3058, 0.1983, 0.5095], ["O", "4e", 0.308, 0.5044, 0.1594], ["O", "4e", 0.3518, 0.0324, 0.1998], ["O", "4e", 0.3717, 0.0399, 0.8534], ["O", "4e", 0.4045, 0.6162, 0.5178], ["O", "4e", 0.4908, 0.7456, 0.3788]]}}, "values": {"volume_Å3_per_atom": 19.1, "density_g_per_cm3": 3.62, "formation_energy_eV_per_atom": -1.309, "band_gap_eV": 5.94, "least_direct_gap_eV": 6.0, "magnetic_order": "none"}, "measured": ["The calculation began from the structure of COD 1560652 (Lü et al., Journal of Solid State Chemistry, 2016, doi:10.1016/j.jssc.2016.09.031)."], "notes_on_the_results": {"notes": ["Relaxed Rb₂Zn₃(SeO₃)₄: space group P2_1/c, 84 atoms in the primitive cell, 19.10 Å³ per atom, 3.62 g/cm³", "Neighbours: Rb1 has 8 O (6 at 2.86 to 3.28 and 2 at 3.70 to 3.72 Å) [1 more O at 4.06 Å]. Rb2 has 7 O at 2.95 to 3.36 Å [1 more O at 3.85 Å]. Zn1, Zn2 and Zn3 have 4 O at 1.94 to 2.00 Å [ZnO₄ tetrahedron, angles 94 to 124°]. Se1, Se2, Se3 and Se4 have 3 O at 1.70 to 1.71 Å [SeO₃ trigonal pyramid]. O1, O9 and O12 have 1 Se at 1.71 Å, 1 Zn at 2.00 Å (Se–O–Zn 123 to 128°) and 2 Rb at 3.00 to 3.36 Å. O2, O3, O4, O6, O8, O10 and O11 have 1 Se at 1.70 to 1.71 Å, 1 Zn at 1.96 to 2.00 Å (Se–O–Zn 121 to 131°) and 1 Rb at 2.86 to 3.18 Å. O5 has 1 Se at 1.70 Å, 1 Zn at 1.96 Å (Se–O–Zn 128°) and 1 Rb at 3.70 Å. O7 has 1 Se at 1.70 Å and 1 Zn at 1.94 Å (Se–O–Zn 130°). The shortest Rb–Zn distance is 3.88 Å and Rb–Se 3.90 Å.", "DFT ends in this structure both from the starting structure and from a learned potential's guess. Those two relaxations were in r²SCAN, from whose result B3LYP went on.", "Formation energy: −1.309 eV per atom, from bcc Rb (space group Im-3m), hcp Zn (space group P6_3/mmc), trigonal Se (space group P3_121) and O₂ molecules.", "Magnetism: no moments.", "r²SCAN had relaxed the crystal to 17.61 Å³ per atom.", "Band gap (B3LYP): 5.94 eV, indirect, from Γ to a point near k = (0.5, 0.33, 0). The least direct gap is 6.00 eV, at a point near k = (0.23, 0, −0.05). On this structure r²SCAN's gap is 4.58 eV, and its least direct gap is 4.63 eV. Here k is in the reciprocal axes of the conventional cell."]}, "run_times": {"this_calculation": ["The learned potential PET-MAD, first guess at the structure, which DFT may not use (84 atoms): 20 s on 4 vCPUs (Intel Xeon).", "r²SCAN single point, 5 runs (84 atoms): from 36 s (4 k-points) to 1.9 min (24 k-points) on 16 vCPUs, summing to 5.6 min.", "r²SCAN relaxation, 2 runs (84 atoms): 27 s (4 k-points, 7 steps) and 73 s (8 k-points, 8 steps) on 16 vCPUs (AMD EPYC).", "B3LYP relaxation (84 atoms, 4 k-points, 8 steps): 4.5 min on 32 vCPUs (AMD EPYC).", "r²SCAN single point with band energies, 3 runs (84 atoms, 8 k-points): from 58 s (bands at 36 k-points) to 2.6 min (bands at 22 k-points) on 16 vCPUs, summing to 5.1 min.", "B3LYP single point with band energies (84 atoms, 4 k-points, bands at 3 k-points): 2.7 min on 32 vCPUs (AMD EPYC).", "Together these used 7.1 vCPU-hours."]}}